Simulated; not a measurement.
{"formula": "Hf5VSb2", "space_group": "I4/mcm", "property": "relaxed structure and formation energy", "method": {"name": "r²SCAN", "program": "dft", "known_error": "On compounds other than oxides and halides in our tests, it missed measured formation enthalpies by 0.06 eV per atom and volumes by 1.6% on average. Its competing phases and elements may have used any of our builds. Put on one zero, their energies agreed within 0.13 meV per atom in nine of ten, but about one magnetic run in fifty ended in another state."}, "notes": ["A learned potential took the relaxation's first steps, and DFT finished it. No distortion of lower symmetry was looked for, except any that an order of spins or orbitals brings, so the crystal may be unstable against one.", "The values with spin–orbit coupling rest on a further run, with no atom moved. All the others leave it out.", "The hull is built from a list of measured and predicted phases of these elements, in the same method. Most of those were relaxed by a learned potential and then loosely by DFT, which in a few left the potential's cell as it was.", "In our tests the cohesive energies of 22 transition metals missed by 0.4 eV per atom on average, and a compound carries its elements' errors in proportion.", "The states at the Fermi level are averaged over about 0.1 eV.", "A label such as Hf1 counts that element's sites, in the structure's order.", "The formation energy is relative to hcp Hf, bcc V and rhombohedral Sb.", "Our list of phases has no other structure of this formula, so none was compared."], "values": {"formation_energy_eV_per_atom": -0.43, "energy_above_hull_meV_per_atom": 0, "cohesive_energy_eV_per_atom": 5.63, "band_gap_eV": 0.0, "states_at_fermi_level_per_eV_per_atom": 0.78, "unenhanced_sommerfeld_coefficient_mJ_per_K2_per_mol_of_atoms": 1.84, "density_g_per_cm3": 11.72, "volume_Å3_per_atom": 21.02, "magnetic_order": "none", "formation_energy_with_spin_orbit_eV_per_atom": -0.433, "band_gap_with_spin_orbit_eV": 0.0, "states_at_fermi_level_with_spin_orbit_per_eV_per_atom": 0.77, "dimensions_of_bonding": 3, "is_polar": false, "nearest_neighbours_Å": {"Hf–V": 2.77, "Hf–Hf": 2.78, "Hf–Sb": 2.88}, "neighbours": {"Hf1": "10 Hf (2 at 2.78 and 8 at 3.62 Å) and 4 Sb at 2.88 Å", "Hf2": "2 V at 2.77 Å, 4 Sb (1 at 2.94, 1 at 2.98 and 2 at 3.29 Å) and 9 Hf at 3.22 to 3.62 Å", "V": "8 Hf at 2.77 Å and 2 V at 2.78 Å", "Sb": "10 Hf at 2.88 to 3.29 Å"}, "shortest_distances_of_other_pairs_Å": {"Sb–Sb": 3.89}, "lowest_mixture_of_other_formulas": [{"formula": "Hf3Sb", "space_group": "I-4", "share_of_atoms": 0.5, "formation_energy_eV_per_atom": -0.439, "structure_is_from": "the Materials Project"}, {"formula": "Hf10VSb5", "space_group": "I422", "share_of_atoms": 0.4, "formation_energy_eV_per_atom": -0.503, "structure_is_from": "the Materials Project"}, {"formula": "V", "share_of_atoms": 0.1}], "energy_above_that_mixture_meV_per_atom": -10}, "structure": {"cell": {"a": 11, "c": 5.558}, "sites": [["Hf", "4b", 0, 0.5, 0.25], ["Hf", "16k", 0.0737, 0.2052, 0], ["V", "4a", 0, 0, 0.25], ["Sb", "8h", 0.1625, 0.6625, 0]], "relaxed_in": "r²SCAN", "before_relaxation": {"source": "a calculated one, made by putting other elements into a structure from the Materials Project or the Crystallography Open Database and relaxing it with the learned potential PET-OMat", "space_group": "I4/mcm", "cell": {"a": 11.045, "c": 5.573}, "sites": [["Hf", "4b", 0, 0.5, 0.25], ["Hf", "16k", 0.0735, 0.2063, 0], ["V", "4a", 0, 0, 0.25], ["Sb", "8h", 0.1628, 0.6628, 0]]}}, "notes_on_the_results": {"notes": ["No lower state came from starting with parallel or opposed spins."]}, "run_times": {"relaxation_and_ground_state": ["The learned potential PET-OMat, first guess at the structure, which DFT may not use (16 atoms): 6 s on 4 vCPUs (AMD EPYC).", "r²SCAN single point, 13 runs: from 19 s (16 atoms, 32 k-points, spin-polarised) to 3.5 min (32 atoms, 80 k-points, spin-polarised, light settings) on 4 vCPUs, summing to 17 min.", "r²SCAN single point, 3 runs: from 14 s (16 atoms, 320 k-points) to 1.7 min (32 atoms, 96 k-points, spin-polarised, light settings) on 16 vCPUs, summing to 2.5 min.", "r²SCAN single point, 2 runs (16 atoms, 160 k-points, spin-polarised, light settings): 3 to 5 s each on one H100 GPU.", "r²SCAN relaxation (16 atoms, 160 k-points, 5 steps): 51 s on 4 vCPUs (Intel Xeon 6975P-C).", "r²SCAN single point with band energies (16 atoms, 160 k-points, bands at 82 k-points): 38 s on 4 vCPUs (AMD EPYC 9R45).", "r²SCAN single point with density of states (16 atoms, 81 k-points, 648-point k-mesh for the density of states): 30 s on 4 vCPUs (AMD EPYC 9R45).", "r²SCAN+SOC single point with density of states (16 atoms, 81 k-points, 648-point k-mesh for the density of states): 5 s on one H100 GPU.", "Together these used 1.9 vCPU-hours and 13 s of an H100."]}}